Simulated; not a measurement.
{"defect": "a dangling bond on N, backed by two Ga and one Al", "passivant": "H", "place": "1.0 Å into the Al₀.₂₅Ga₀.₇₅N from interface 2, the N face, (000-1), of Al₀.₂₅Ga₀.₇₅N under Si₃N₄", "stack": "Si₃N₄ on the polar faces of Al₀.₂₅Ga₀.₇₅N", "series": ["one dangling bond's passivants (at H161, a dangling bond on N, backed by two Ga and one Al) in a stack of Si₃N₄ on the polar faces of Al₀.₂₅Ga₀.₇₅N, by the passivant", "H on the dangling bonds in a stack of Si₃N₄ on the polar faces of Al₀.₂₅Ga₀.₇₅N", "H, at the dangling bond that H161 leaves in a stack of Si₃N₄ on the polar faces of Al₀.₂₅Ga₀.₇₅N, and in stacks of the same bonding, by the channel's share of Al"], "model": "The clean cell has 292 atoms and is 11.5 × 11.5 Å in the plane. It repeats 12 Å of Al₀.₂₅Ga₀.₇₅N and 11 Å of amorphous Si₃N₄, with no vacuum. In the plane the Al₀.₂₅Ga₀.₇₅N has r²SCAN's lattice constant of GaN (a = 3.184 Å). About a quarter of each plane's cations are Al, at random, but its band edges are an ordered alloy's. The film is one small network of about 3.0 g/cm³, which stands in for the glass. 10% of its atoms are H, which its band edges and permittivity leave out. Interface 1 has ten Ga–N and three Al–N bonds to the film. Interface 2 has seven N–Si bonds to the film, with three threefold N atoms left unbonded to it. Both faces' bonding was chosen by counting electrons, to fill every bond and to offset the crystal's polarisation. In r²SCAN the highest filled level, which lies mostly on N in the film, is 0.5 eV over the channel's valence edge. The cell has one twofold N atom, five fourfold N atoms and one fivefold Si atom. The cell has the bonds of a model of Si₃N₄ on the polar faces of GaN. That is one of 48 networks that were annealed by switching bonds under a model of springs, with 21 H atoms on chosen sorts of site. The learned potential PET-MAD relaxed the lowest, and r²SCAN chose among eight for a low energy, a clean gap, a small field in the channel and a usual density. The cell was aged until 47 anneals and pushes with PET-MAD proposed nothing that r²SCAN put 0.01 eV lower. r²SCAN then relaxed its atoms and its period. A real interface has many local structures, and this is only one.", "method": "Plane-wave PAW DFT in our DFT code, with waves that fade out about a cutoff of 510 eV and end at 561, the one k-point (¼, ¼, ¼) and 0.01 eV of Gaussian smearing. The meta-GGA r²SCAN and the screened hybrid HSE06 each relaxed all the atoms, at a fixed lattice. The learned potential PET-MAD, which knows no charge, relaxed 21 starts of the bare defect and 13 with the passivant, and proposed their forms. Rough neutral single points, and then the relaxed states' orbitals, suggested which charges could be stable with the Fermi level between about 0.0 and 4.9 eV on HSE06's scale below. No charge past ±4 was tried, nor past ±2 in a cell that differs from the clean one only by an O atom or an added H. r²SCAN relaxed the likeliest forms, and any that were built by rule, with the charge +1, 0 or −1 when bare and +2 or 0 with the passivant. In each charge that the passivated one held, it also relaxed any new form among the lowest two that another learned potential found from those forms and 32 or more distortions. HSE06 relaxed the lowest of them, and further starts. Each charge's lowest state was then solved again with a free spin and a search for lower electronic states. A charge counts only if it stays at the defect, and its periodic images are removed by this study's own solution of Komsa and Pasquarello's model for layered dielectrics. The single points are only of the charges that HSE06 holds. So small a cell can't show a shallow level. A layer's band edges are calculated apart, in the same functional on a k-mesh, and lined up by the potential at its inner atoms. They are the bulk material's, and lack a thin layer's confinement, though a monolayer's are those of the lone sheet. A crystal's have r²SCAN's shift from spin–orbit coupling, which nothing else has, and a glass's lie in the tails of its bands. No energy has vibrations or temperature.", "known_errors": "Against 10 measured activation energies of H₂'s reaction with dangling bonds and of the H's loss, with zero-point terms, HSE06 was 0.35 eV off on average (16% of their size). That missed our marks, but beat predicting no change between like cases. The others' mean misses were: HISS 0.36 eV (17%), r²SCAN 0.39 eV (18%). At the Si and Ge of a channel, its barriers counted from H₂ in the gas were on average 0.33 eV too low (21%), and its energies to free an H atom 0.48 eV too high (18%). Some of the measured barriers count from H₂ dissolved in the oxide, which could move that first error by 0.1 eV (6%) either way. Those are all in Si, SiGe, SiC or SiO₂, and no other material's, passivant's or step's energy was checked. r²SCAN's anharmonic X–H stretches were on average 2.6% from 12 measured ones, some of them on free surfaces. That failed our check, as it did no better between like cases than predicting no change. Against 10 measured levels of dangling bonds at Si and SiC under SiO₂, HSE06 was 0.58 eV off on average (28% of the gap). That failed our check, as it did no better between like cases than predicting no change. On Si its +1/0 levels were on average 0.31 eV too low (28%), and its 0/−1 levels 0.13 eV too high (12%). On SiC those of a C adatom over a second-layer C, which may not be the measured centre, were 2.01 eV too high (62%). On the hollow site, which was tried afterwards, its +1/0 level was 0.43 eV too low (13%), and its 0/−1 level 0.92 eV too high (28%). Against 46 measured levels of main-group defects in bulk crystals, placed in the middle of such stacks' channels, HSE06 gave a value for 43, and was 0.13 eV off on average (7% of the gap). That missed our marks, but beat predicting no change between like cases. Against 24 measured levels of transition metals placed likewise, HSE06 was 0.18 eV off on average (13% of the gap). That passed our check. Against 9 measured levels in insulators, which are less surely assigned, HSE06 gave a value for 7, and was 0.54 eV off on average (8% of the insulator's calculated gap), mostly too low. That missed our marks, but beat predicting no change between like cases. Against 36 measured valence offsets at insulators, HSE06 was 0.73 eV off on average (36% of their size), mostly too low. That missed our marks, but beat predicting no change between like cases. HSE06's isotropic hyperfine couplings were a median of 22% from 9 measured ones. That missed our marks, but beat predicting no change between like cases. This stack's HSE06 barrier for holes from Al₀.₂₅Ga₀.₇₅N into amorphous Si₃N₄, at its (0001) face, is 0.83 eV (19% of the latter layer's calculated gap) under one laboratory's measurement. This stack's HSE06 barrier for electrons from Al₀.₂₅Ga₀.₇₅N into amorphous Si₃N₄, at its (0001) face, is 0.70 eV (94%) over one laboratory's measurement. At the nitride's K centre (a dangling bond on Si with three N behind it), HSE06 had the neutral's spin on that Si, as measured, at 6 of 6 sites, and the measured negative U at 2 of 6 sites (with no value at 1). The mean of its two levels was 1.22 eV too low (27% of the gap). This is no independent check. A 4×4 k-mesh moved r²SCAN's formation energies of seven defects by up to 0.03 eV (about 1%) in a stack on Si that is 12 Å wide, and a Si vacancy's by 0.18 eV (about 5%) in one of 11 Å. The search for forms had one round unless the method says two, and it can miss a lower one, above all in a glass. After one round, a harder search put some charge over 0.1 eV lower in r²SCAN in 18 of 70 random defects, by 0.55 eV on average (19% of those formation energies) and up to 1.3. After two, a third round did so in 8 of 50 others, by 0.47 eV on average (23% of those formation energies) and up to 1.0. A state with fewer than two unpaired electrons had our DFT code's light search for lower electronic states, and its standard one lowered none of 180 such states. In 139 defects, VASP's r²SCAN levels on the same structures differed by 0.02 eV on average (0.8% of the first layer's HSE06 gap). In 73 cases drawn at random, a wider search from another seed found a passivated form over 0.1 eV lower in r²SCAN for 21, by up to 3.44 eV (74% of its binding energy). In 69 cases, VASP's r²SCAN binding energy on the same structures differed by 0.03 eV on average (0.5%).", "notes": ["The passivated site is the clean stack's own, which was built round this H.", "In each charge the search preferred forms in which the passivant stays as a cap on that atom. One with other bonds can be lower.", "At the valence edge the capped site is only metastable, as HSE06 puts it 1.91 eV over the bare defect and a separate proton. The energies given are the capped site's, and no form with the H as a proton beside the bare defect is counted.", "The lone interstitial: In HSE06's charge +1 it brings the new bonds N5–Al50 and N65–H293. In HSE06's charge −1 it brings the new bonds Al50–H293, Al51–H293 and Al56–H293.", "Where a charge has rebonded, that goes into its binding and reaction energies too.", "In HSE06 the valence band of amorphous Si₃N₄ reaches into the gap of Al₀.₂₅Ga₀.₇₅N, to 0.48 eV, so a level or a Fermi level under that lies in that band.", "Bare: In HSE06's charge +1 and −1 every held start rebonded, so that the defect left the site at which it was made, or spread into the glass. A level to a charge that stayed includes that rearrangement, which needn't be undone when the carrier returns.", "Bare: In r²SCAN charge 0 lies 0.50 eV lower, by its relaxation alone, once the defect has moved to a site nearby, which isn't counted here.", "Bare: In HSE06's charge +1 the stack's own anions have bonded to each other (N173–N237), which takes two holes. A level that makes such a bond may be the stack's own, and the search reaches it beside only some defects.", "With the passivant: Other charges were tried only in r²SCAN, which gave none that HSE06 took up. This cell can't show a shallow level."], "conventions": "Edges, levels and orbitals count from each functional's own valence edge of Al₀.₂₅Ga₀.₇₅N, where that layer comes nearest to the bare defect, though a lone interstitial inside that layer counts from the edge at its own place. A built-in field makes that edge vary with depth, which moves any energy that changes the charge. A binding energy is what it takes to remove the passivant, and a reaction energy is negative where passivation gives energy off. An energy at an edge or at mid-gap has the Fermi level there in Al₀.₂₅Ga₀.₇₅N, and each defect in its lowest held charge. Atoms keep their numbers in the clean stack, added ones follow those, and z runs across the layers. Each near atom is at its periodic image nearest the defect, so a bond may cross the cell's edge. An IAO charge is an atom's charge in our DFT code's intrinsic atomic orbitals.", "band_edges_eV": {"HSE06": {"Al₀.₂₅Ga₀.₇₅N": {"valence": 0.0, "conduction": 3.72}, "amorphous Si₃N₄": {"valence": 0.48, "conduction": 4.92}}, "HISS": {"Al₀.₂₅Ga₀.₇₅N": {"valence": 0.0, "conduction": 4.6}, "amorphous Si₃N₄": {"valence": 0.43, "conduction": 5.71}}, "TASK": {"Al₀.₂₅Ga₀.₇₅N": {"valence": 0.0, "conduction": 3.68}, "amorphous Si₃N₄": {"valence": 0.56, "conduction": 5.07}}, "r²SCAN": {"Al₀.₂₅Ga₀.₇₅N": {"valence": 0.0, "conduction": 2.9}, "amorphous Si₃N₄": {"valence": 0.56, "conduction": 4.12}}, "G₀W₀ from HSE06, in the bulk crystal, on HSE06's scale, with no like correction to the defect's levels": {"known_error": "G₀W₀'s edges aren't shown to be better than the hybrids'. It has no vertex terms or vibrations, its gap of Si is 1.41 eV, or 26% over the 1.12 measured at room temperature, and a start from r²SCAN made seven crystals' gaps 6 to 15% narrower.", "Al₀.₂₅Ga₀.₇₅N": {"valence": -0.83, "conduction": 3.66}}}, "binding_energy_eV": {"against a free H atom": {"with both in charge 0": {"HSE06": 4.24, "HISS": 4.34}, "at the valence edge": {"HSE06": 2.12, "HISS": 2.01}, "at mid-gap": {"HSE06": 3.45, "HISS": 3.59, "r²SCAN": 3.28}, "at the conduction edge": {"HSE06": 1.59, "HISS": 1.28, "r²SCAN": 1.83}}, "against interstitial H, as found at one place 5.8 Å into the Al₀.₂₅Ga₀.₇₅N": {"at the valence edge, where HSE06 gives that the charge +1": {"HSE06": -1.91}, "at mid-gap, where HSE06 gives that the charge +1": {"HSE06": 1.28, "r²SCAN": 1.29}, "at the conduction edge, where HSE06 gives that the charge −1": {"HSE06": 0.35, "r²SCAN": 0.77}}}, "reaction_energy_at_mid-gap_eV": {"exchanging atoms with H₂ molecules": {"HSE06": -1.18, "HISS": -1.32, "r²SCAN": -0.95}}, "effect on the gap of Al₀.₂₅Ga₀.₇₅N": {"bare, it has a deep level in the gap, with a charge that has rebonded; with the passivant, it is neutral across the gap": ["HSE06", "HISS", "r²SCAN"]}, "lowest_held_charges_as_the_Fermi_level_rises_through_that_gap": {"bare": {"HSE06": ["+1", "−1"], "HISS": ["+1", "−1"], "TASK": ["+1", "−1"]}, "passivated": {"HSE06": ["0"], "HISS": ["0"], "r²SCAN": ["0"]}}, "charge_transition_levels_eV": {"bare": {"+1/0, which are never the lowest together in HSE06": {"HSE06": 2.13, "HISS": 2.33, "TASK": 1.32}, "+1/−1": {"HSE06": 1.6, "HISS": 1.94, "TASK": 1.04}, "0/−1, which are never the lowest together in HSE06": {"HSE06": 1.07, "HISS": 1.55, "TASK": 0.76, "r²SCAN": 0.63}}, "passivated": "No deep level was found."}, "agreement_of_the_functionals": {"spread_of_the_binding_energy_at_mid-gap": "0.31 eV, or 9% of HSE06's binding energy", "all_give_the_reaction_with_the_elements_one_sign": true, "all_give_one_effect_on_the_gap": true}, "bare_at_mid-gap_in_HSE06": [{"charge": "−1", "net_spin_moment_mu_B": 0, "atoms": [{"atom": "N14", "bonds_angstrom": {"Si204": 1.866, "Al30": 1.896, "Ga27": 1.956, "Ga19": 1.982}, "bond_angles_degrees": [105.7, 107.5, 109.6, 110.5, 111.1, 112.3], "iao_charge": -0.94, "iao_charge_in_the_clean_stack": -0.86}, {"atom": "Si204", "bonds_angstrom": {"N173": 1.714, "N263": 1.775, "N183": 1.834, "N14": 1.866}, "bond_angles_degrees": [97.2, 100.7, 102.9, 112.8, 117.5, 120.4], "iao_charge": 1.44, "iao_charge_in_the_clean_stack": 1.42}, {"atom": "N237", "bonds_angstrom": {"Si228": 1.696, "Si212": 1.709, "Si222": 1.804}, "bond_angles_degrees": [92.0, 93.9, 126.9], "iao_charge": -1.15, "iao_charge_in_the_clean_stack": -1.1}], "new_bonds_angstrom": {"N14–Si204": 1.87}, "broken_bonds_angstrom": {"Si204–N237": 2.43}, "largest_move_of_a_host_atom_angstrom": {"within 5 Å": 2.0, "beyond": 0.12}, "included_correction_for_periodic_images_eV": 0.08}], "passivated_in_HSE06": [{"charge": "0", "net_spin_moment_mu_B": 0, "atoms": [{"atom": "N14", "bonds_angstrom": {"H161": 1.008, "Al30": 1.889, "Ga27": 1.93, "Ga19": 1.953}, "bond_angles_degrees": [97.6, 99.0, 110.9, 113.1, 115.5, 117.4], "iao_charge": -0.86, "iao_charge_in_the_clean_stack": -0.86}, {"atom": "H161", "bonds_angstrom": {"N14": 1.008}, "iao_charge": 0.28, "iao_charge_in_the_clean_stack": 0.28}], "distances_across_the_defect_angstrom": {"N14–H161": 1.01}, "largest_move_of_a_host_atom_angstrom": {"within 5 Å": 0.0, "beyond": 0.0}, "included_correction_for_periodic_images_eV": 0.0, "near_atoms_angstrom": {"N14": [0.09, 0.05, 0.49], "H161": [-0.09, -0.05, -0.49], "Ga27": [-0.4, -1.74, 1.03], "Ga19": [-1.29, 1.38, 0.91], "Al30": [1.87, 0.6, 0.81], "Si204": [0.18, -0.07, -2.53], "N263": [-1.55, -0.01, -2.04], "N173": [1.11, -1.42, -2.12], "H184": [0.04, 2.13, -1.96], "N183": [0.85, 1.59, -2.28], "H174": [0.87, -2.83, -0.6], "N13": [0.92, -3.0, 0.41], "H163": [-2.11, -2.28, -0.62], "N12": [-3.08, 0.71, 0.26], "N7": [-0.83, 3.08, 0.29], "N45": [1.84, 0.57, 2.72], "N34": [-1.3, 1.31, 2.86], "N42": [-0.43, -1.76, 2.94], "Ga59": [0.07, 0.07, 3.46]}}], "hydrogen's_vibrations_in_r²SCAN": {"charge": "0", "stretches_with_only_that_bond's_atoms_moving_per_cm": [{"bond": "N14–H161", "length_angstrom": 1.01, "with_H": {"harmonic": 3544, "anharmonic_fundamental": 3389}, "with_D": {"harmonic": 2590, "anharmonic_fundamental": 2506}}], "harmonic_modes_of_its_H_with_all_other_atoms_held_per_cm": [725, 834, 3447], "their_zero_point_energy_eV": {"H": 0.31, "D": 0.22}}, "higher_forms_with_the_passivant": {"charge 0": {"r²SCAN": [{"eV_higher": 1.03, "net_spin_moment_mu_B": 0}]}}, "charges_tried_and_not_held_with_the_passivant": {"r²SCAN": {"+2": "the charge or a change of bonds went elsewhere in the stack"}}, "run_times": ["r²SCAN relaxation in our DFT code, 34 runs (291 to 293 atoms): 58 to 571 s each on 16 vCPUs (AMD EPYC, AMD EPYC 9755, Intel Xeon).", "search of the defect's forms with the learned potential PET-MAD, 4 runs (291 to 293 atoms): 363 to 1,180 s each on 16 vCPUs (AMD EPYC, Intel Xeon).", "r²SCAN single point with a search for lower states in our DFT code, 7 runs (291 to 293 atoms): 136 to 556 s each on 16 vCPUs (AMD EPYC, Intel Xeon).", "r²SCAN rough single points on the proposed forms in our DFT code, 11 runs (291 to 293 atoms): 32 to 198 s each on 16 vCPUs (AMD EPYC, Intel Xeon).", "HSE06 relaxation in our DFT code, 2 runs (292 atoms): 342 to 449 s each on 16 vCPUs (AMD EPYC).", "HSE06 single point with a search for lower states in our DFT code, 7 runs (291 to 293 atoms): 33 to 58 s each on one H200.", "HSE06 relaxation in our DFT code, 8 runs (291 to 293 atoms): 14 to 49 s each on one H200.", "HISS single point with a search for lower states in our DFT code, 4 runs (291 to 292 atoms): 59 to 70 s each on one H200.", "TASK single point with a search for lower states in our DFT code, 4 runs (291 to 292 atoms): 134 to 227 s each on 16 vCPUs (AMD EPYC, Intel Xeon).", "relaxations with a learned potential, and not DFT, 7 runs (292 to 293 atoms): 7 to 16 s each on one shared H100.", "HSE06 single point with a search for lower states in our DFT code (292 atoms): 857 s on 32 vCPUs (Intel Xeon).", "HISS single point with a search for lower states in our DFT code (292 atoms): 986 s on 32 vCPUs (Intel Xeon).", "r²SCAN displacements of hydrogen in our DFT code (292 atoms): 440 s on 16 vCPUs (AMD EPYC)."]}